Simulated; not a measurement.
{"formula": "Sr2Pt4Ge3As", "space_group": "P-4m2", "property": "electric field gradients and quadrupole couplings", "method": {"name": "r²SCAN", "program": "dft", "known_error": "In our tests on 74 crystals, 83 quadrupole couplings of various elements lay typically 10% from the measured ones, and within 25% four times in five, though small ones can be far off."}, "notes": ["The gradients are for atoms at rest. Vzz is the tensor's principal value of largest size. A coupling is the size of eQVzz/h, for the isotope's tabulated quadrupole moment Q (Stone, IAEA, INDC(NDS)-0833, 2021). A site's number counts its element's sites in the structure's order.", "Spin–orbit coupling is left out, which can move the gradients at and beside Pt. In our tests it moved some heavy elements' by next to nothing, and Bi's in Bi₂Se₃ by over half."], "caution": "Some of these results are doubtful; see the notes after them.", "values": {"sites": {"Sr": {"Vzz_1e21_V_per_m2": -1.09, "asymmetry": 0.37, "isotope": "87Sr", "quadrupole_coupling_size_MHz": 8.07, "highest_NQR_line_MHz": 1.33}, "Pt1": {"Vzz_1e21_V_per_m2": null}, "Pt2": {"Vzz_1e21_V_per_m2": null}, "Pt3": {"Vzz_1e21_V_per_m2": null}, "Ge1": {"Vzz_1e21_V_per_m2": -10.1, "asymmetry": 0.0, "isotope": "73Ge", "quadrupole_coupling_size_MHz": 48.0, "highest_NQR_line_MHz": 7.99}, "Ge2": {"Vzz_1e21_V_per_m2": -1.85, "asymmetry": 0.12, "isotope": "73Ge", "quadrupole_coupling_size_MHz": 8.76, "highest_NQR_line_MHz": 1.46}, "As": {"Vzz_1e21_V_per_m2": -8.82, "asymmetry": 0.0, "Vzz_axis": "along c", "isotope": "75As", "quadrupole_coupling_size_MHz": 66.3, "highest_NQR_line_MHz": 33.2}}}, "structure": {"cell": {"a": 4.473, "c": 9.907}, "sites": [["Sr", "2g", 0, 0.5, 0.2546], ["Pt", "1a", 0, 0, 0], ["Pt", "1b", 0.5, 0.5, 0], ["Pt", "2g", 0, 0.5, 0.6225], ["Ge", "1c", 0.5, 0.5, 0.5], ["Ge", "2g", 0, 0.5, 0.8773], ["As", "1d", 0, 0, 0.5]], "relaxed_in": "r²SCAN", "starting_structure": "a calculated one from the Alexandria database"}, "ground_state": {"method": "r²SCAN", "program": "dft", "energy_above_hull_meV_per_atom": 26, "magnetic_order": "none"}, "notes_on_the_results": {"notes": ["In 10²¹ V/m², Vzz comes out as +11.5 (asymmetry 0.00) at Pt1, +11.6 (asymmetry 0.00) at Pt2 and +4.05 (asymmetry 0.64) at Pt3. That isn't given as a value, since it's what is left of large parts that cancel, on which our codes have disagreed.", "By Löwdin's projections, As's p orbital along the axis of Vzz holds 1.26 electrons, and the two across it 1.11 each on average. These counts move charge from anions to cations, so they compare only between sites with like neighbours, and to about 0.03 electron. In our tests an imbalance of under 0.2 electron followed the gradient poorly.", "At Sr, Ge1 and Ge2, a coarser mesh of k-points may change the gradient by up to a quarter, or by 0.04 × 10²¹ V/m² where it is small."]}, "run_times": {"this_property": ["r²SCAN single point with electric field gradients, 2 runs (10 atoms): 17 s (968 k-points) and 32 s (1,944 k-points) on 16 vCPUs (AMD EPYC).", "r²SCAN single point (10 atoms, 432 k-points): 43 s on 4 vCPUs (AMD EPYC).", "Together these used 16 vCPU-minutes."]}}